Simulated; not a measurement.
{"formula": "C10H12N8S2Zn", "space_group": "C2/c", "property": "band gap", "method": {"name": "HSE06, without phonons or spin–orbit coupling, but for the values that name the coupling", "program": "dft"}, "notes": ["Coordinates of k are in the reciprocal axes of the conventional cell."], "caution": "The crystal's structure or ground state is in some doubt; see the notes after the results.", "values": {"band_gap_eV": 5.15, "gap_type": "direct", "valence_top_at": "zone-boundary point k = (0.5, 0.5, −0.5)", "conduction_bottom_at": "zone-boundary point k = (0.5, 0.5, −0.5)", "least_direct_gap_eV": 5.15, "band_gap_with_spin_orbit_eV": 5.15}, "structure": {"cell": {"a": 14.038, "b": 5.654, "c": 19.77, "beta": 102.55}, "sites": [["Zn", "4e", 0, 0.2312, 0.25], ["C", "8f", 0.0808, 0.042, 0.6398], ["C", "8f", 0.0907, 0.4219, 0.8571], ["C", "8f", 0.1731, 0.4254, 0.7786], ["C", "8f", 0.1729, 0.0717, 0.9233], ["C", "8f", 0.24, 0.3587, 0.02], ["N", "8f", 0.0512, 0.0661, 0.1818], ["N", "8f", 0.1003, 0.4594, 0.3007], ["N", "8f", 0.1546, 0.245, 0.8676], ["N", "8f", 0.2082, 0.245, 0.8183], ["H", "8f", 0.0382, 0.4557, 0.8886], ["H", "8f", 0.1066, 0.059, 0.9435], ["H", "8f", 0.1856, 0.0965, 0.3998], ["H", "8f", 0.1998, 0.5219, 0.2335], ["H", "8f", 0.1767, 0.3287, 0.0429], ["H", "8f", 0.2234, 0.5102, 0.9849], ["S", "8f", 0.1183, 0.1972, 0.5826]], "relaxed_in": "r²SCAN+rVV10", "starting_structure": "a measured one from the Crystallography Open Database"}, "ground_state": {"method": "r²SCAN+rVV10", "program": "dft", "energy_above_hull_meV_per_atom": 212, "band_gap_eV": 4.24, "magnetic_order": "none"}, "notes_on_the_results": {"notes": ["Spin–orbit coupling doesn't change the gap in r²SCAN on this structure, and so is taken not to change HSE06's.", "The remaining notes are on the crystal's structure and ground state.", "Its volume ends 6% smaller and its cell's a ends 8% shorter than in the measured structure from which it began. The calculation leaves out thermal and zero-point expansion."], "on_the_method": {"known_error": "In our tests on crystals other than halides to which it gave 4 to 6 eV, HSE06 missed 14 measured band gaps by 0.4 eV on average, nearly always too narrow, and 28 edges of absorption by as much, either way."}}, "run_times": {"this_property": ["HSE06 single point with band energies (66 atoms, 12 k-points, bands at 3 k-points): 39 s on 32 vCPUs (AMD EPYC).", "r²SCAN single point, 2 runs (66 atoms): 9 s (15 k-points) and 17 s (54 k-points) on 16 vCPUs (AMD EPYC).", "r²SCAN single point with band energies, 2 runs (66 atoms, 15 k-points): 16 s (bands at 19 k-points) and 27 s (bands at 53 k-points) on 16 vCPUs (AMD EPYC).", "r²SCAN+SOC single point with band energies (66 atoms, 15 k-points, with a search for the band edges over many further k-points): 38 s on 16 vCPUs (AMD EPYC).", "Together these used 49 vCPU-minutes.", "Of these, the runs added for a study of the band edges with spin–orbit coupling (methods run: r²SCAN, r²SCAN+SOC) used 29 vCPU-minutes.", "A calculation may also rest on runs that weren't added for it."]}}